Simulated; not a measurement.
{"material": "amorphous SiO₂/largely crystalline HfO₂ with an oxide layer of Sc, at 3.6×10¹⁴ cations/cm²", "family": "thinner and thicker dipole layers between amorphous silica and largely crystalline hafnia", "design": {"dopant": "Sc", "codopant": null, "share": 50, "cations": 4}, "added_cations_1e14_per_cm2": {"Sc": 3.63}, "method": "Learned potentials made this structure. NEP89 quenched the two films, and PET-MAD relaxed them, and then, with every mass set to 25 u, melted the middle of the stack at 5000 K, held it at 3200 K for 4.5 ps, cooled it to 1400 K in 9 ps and then to 100 K, and relaxed it. r²SCAN at 500 eV (PAW, Γ point, dipole correction) then relaxed it for up to 12 steps, towards 0.12 eV/Å. Atoms tagged 0 stayed where the potentials put them, and those tagged 2 moved as one body. The undoped stacks' and crystalline oxides' values were calculated beforehand in the DFT code, with the same PAW files. A threshold shift is the vacuum step of a blank, which is the same stack with a layer of HfO₂, less this stack's. The blank's layer has as many cations as this one. What HSE06 adds to the blank is taken from a blank with eight. No cell was tested for whether bonds still join the silica to the hafnia.", "check_against_measurements": "At this dose the method failed its check. With La, Al and Y, mean shifts from the blank were 0.165 V off, where predicting no shift gives 0.166, though the three came out in the measured order. From the stack with no layer, which wasn't the check's zero, they were 0.05 V off. The measured values were interpolated or scaled from other doses, and the other elements and quantities are unchecked at this one. Measured with Sc alone, in other stacks: −0.05 V for a whole film of its oxide, with fixed charge taken out (Adachi et al., ECS Transactions 11(4), 157, 2007).", "limits": "There is no silicon channel, gate metal or fixed charge, and the layer was put at the interface by hand. The potentials have no explicit long-range electrostatics. PET-MAD's energies favour large dipoles more than r²SCAN's do, so it probably exaggerates differences between layers. The slab's free faces can set its gap. The melt's height is fixed by an assumed volume for each oxide, which the added thickness mostly repeats.", "note": "This is one small glass. Its step scatters from glass to glass by 0.6 to 1.2 V, depending on the layer, so only the mean of many is a prediction. A state's shares are as the DFT code divides it among the atoms, and another division would give other shares.", "zero_of_the_shifts": "The blank only adds HfO₂ to HfO₂, which should shift nothing, yet its vacuum step lies 0.21 ± 0.05 V from that of the stack with no layer, for an unknown cause. So the zero of these shifts is unsure by about that much, and those from the blank were mostly more negative than the measured ones. This layer's mean shift is negative from the blank and positive from the stack with no layer, so the calculation doesn't show which way it moves a threshold.", "threshold_shift_of_all_cells_V": {"mean": -0.007, "standard_error": 0.067, "cells": 128, "mean_from_the_stack_with_no_layer": 0.206}, "r2SCAN": {"vacuum_step_hafnia_less_silica_eV": -1.413, "slab_gap_eV": 4.367, "highest_filled_state_shares": {"O": 0.96, "Si": 0.0, "Hf": 0.04, "Sc": 0.0}, "lowest_empty_state_shares": {"O": 0.37, "Si": 0.01, "Hf": 0.51, "Sc": 0.11}, "threshold_shift_V": -0.578, "largest_force_left_eV_per_angstrom": 0.115, "dopants": {"Sc": {"effective_coordination_number": 4.58, "oxygen_bond_angstrom": 2.043, "share_of_its_oxygens_on_Si": 0.56, "share_of_its_oxygens_on_Hf": 0.69}}, "Si_O_Si_bridges": 42, "oxygens_on_one_Si": 12, "O_O_bonds": 0}, "structure_from_the_learned_potentials": {"cell_angstrom": [10.5, 10.5, 27.0], "elements": "O O O Si O Si O Si O O O Si Si O Si O Si O O Si O O O Si Si O O O Si Si O Si O Si O Si O Si O Si O O Si O Si O O O O Si O O O O O O O O O O Si O Si O Si O O O O O Si O Hf Hf O Hf O O O O O O Hf O Hf Hf O Hf O Hf O O O O O Hf Hf Hf O O Hf O Hf O O O O Hf Hf O O O Hf O O O Hf O O Hf O O O Hf O O O O O O Hf O Hf O O O Hf O O Hf O O Hf O O O Sc O Sc O Sc O Sc O", "tags": "1110100110100011111010010000001110010101011001001011010100111100100011102221121221221211112211121112121211212121221211222122212121112122121212211111111111", "positions_angstrom": [[2.63, 5.833, 9.764], [2.245, 10.387, 10.026], [4.673, 0.029, 9.597], [3.048, 6.274, 8.277], [5.661, 5.561, 9.457], [3.704, 4.766, 5.812], [3.866, 1.414, 7.322], [3.659, 10.479, 10.894], [0.552, 8.684, 11.806], [5.513, 8.206, 5.197], [6.976, 6.169, 11.579], [8.765, 9.824, 6.13], [5.03, 0.634, 8.139], [2.208, 0.648, 5.374], [1.734, 9.323, 12.674], [8.044, 2.156, 12.573], [5.612, 7.058, 8.81], [8.656, 8.104, 11.029], [8.341, 1.598, 9.737], [8.962, 6.721, 6.321], [7.093, 9.327, 16.366], [8.94, 5.704, 7.601], [10.147, 10.12, 5.286], [2.481, 4.826, 11.002], [7.987, 1.631, 8.117], [7.657, 6.452, 5.351], [0.04, 3.918, 8.758], [5.44, 9.821, 7.248], [5.764, 9.775, 5.641], [8.961, 4.293, 8.398], [4.316, 1.108, 11.846], [7.098, 7.765, 11.225], [0.76, 1.515, 8.815], [3.611, 1.467, 5.722], [2.461, 5.691, 5.209], [6.605, 9.079, 13.862], [8.666, 0.412, 7.32], [8.905, 1.621, 11.281], [1.766, 6.825, 7.456], [1.04, 10.423, 8.91], [6.324, 6.992, 7.395], [8.114, 4.555, 9.745], [3.977, 4.355, 13.403], [6.371, 1.542, 8.19], [6.106, 6.777, 5.789], [9.194, 0.075, 11.693], [8.414, 3.063, 7.468], [5.112, 5.533, 5.386], [3.273, 9.156, 11.99], [1.471, 6.856, 5.847], [6.344, 8.061, 9.823], [10.283, 9.599, 9.512], [4.819, 0.511, 5.046], [3.9, 4.577, 11.79], [8.879, 8.308, 6.726], [6.207, 3.553, 11.177], [3.632, 4.993, 7.433], [3.628, 3.132, 5.4], [1.457, 5.451, 12.094], [10.291, 2.472, 11.127], [9.781, 9.243, 10.999], [6.356, 8.779, 12.27], [1.202, 9.896, 5.792], [1.726, 8.403, 5.312], [6.718, 4.906, 10.521], [1.096, 9.805, 7.396], [4.09, 7.516, 8.476], [7.354, 10.024, 5.313], [7.974, 4.586, 15.141], [2.039, 3.378, 10.389], [0.657, 2.815, 9.775], [10.402, 6.494, 5.579], [4.179, 9.383, 21.52], [9.436, 9.378, 21.533], [5.326, 0.63, 21.954], [2.832, 9.246, 17.812], [1.946, 4.155, 18.304], [0.4, 2.378, 20.136], [1.636, 0.371, 12.985], [5.651, 5.882, 20.136], [5.322, 4.133, 21.95], [5.376, 8.391, 14.709], [4.175, 5.879, 21.52], [8.182, 2.378, 19.95], [6.018, 0.606, 16.258], [1.517, 0.63, 20.418], [7.312, 2.209, 15.985], [0.866, 7.656, 15.958], [4.539, 9.912, 16.992], [8.33, 6.582, 15.319], [0.402, 9.38, 20.137], [8.177, 5.882, 19.949], [2.057, 0.748, 18.254], [0.059, 3.603, 13.992], [5.302, 3.609, 13.982], [1.512, 7.629, 20.414], [6.11, 4.097, 16.27], [3.114, 2.636, 17.678], [6.917, 7.823, 18.349], [2.886, 0.635, 21.893], [0.459, 1.014, 16.724], [0.079, 7.624, 21.948], [2.886, 5.947, 17.737], [5.321, 7.63, 21.951], [2.632, 3.542, 13.816], [6.939, 0.641, 18.197], [8.14, 0.63, 21.911], [5.506, 7.925, 16.879], [4.176, 2.379, 21.522], [1.253, 9.596, 16.465], [2.925, 5.876, 19.931], [9.47, 0.393, 17.934], [1.513, 4.128, 20.415], [2.93, 9.391, 19.933], [4.868, 2.214, 16.737], [5.657, 9.383, 20.141], [8.25, 2.269, 17.897], [4.252, 4.602, 17.101], [2.882, 4.131, 21.889], [9.434, 2.376, 21.532], [0.397, 5.877, 20.132], [9.804, 2.773, 16.844], [8.136, 7.631, 21.906], [6.767, 4.131, 20.432], [0.079, 4.127, 21.95], [3.222, 7.716, 16.119], [2.929, 2.378, 19.932], [2.045, 2.138, 16.058], [2.883, 7.632, 21.883], [6.986, 3.878, 18.067], [8.359, 9.17, 17.873], [9.408, 7.739, 16.752], [9.431, 5.876, 21.531], [6.402, 0.183, 14.199], [8.136, 4.129, 21.906], [8.186, 9.388, 19.95], [1.213, 5.159, 14.042], [0.083, 0.627, 21.953], [1.524, 7.595, 18.153], [6.771, 0.631, 20.435], [4.178, 7.544, 18.32], [5.656, 2.38, 20.142], [6.766, 7.631, 20.432], [1.605, 5.761, 16.062], [3.579, 5.798, 14.043], [10.218, 1.112, 14.882], [3.656, 7.727, 14.128], [6.365, 6.221, 16.152], [8.916, 2.748, 14.703], [10.221, 6.521, 14.562], [1.377, 1.97, 14.013], [1.751, 8.344, 14.014], [5.921, 2.178, 12.472], [7.874, 8.095, 14.154]]}, "structure_after_r2SCAN": {"cell_angstrom": [10.5, 10.5, 27.0], "elements": "O O O Si O Si O Si O O O Si Si O Si O Si O O Si O O O Si Si O O O Si Si O Si O Si O Si O Si O Si O O Si O Si O O O O Si O O O O O O O O O O Si O Si O Si O O O O O Si O Hf Hf O Hf O O O O O O Hf O Hf Hf O Hf O Hf O O O O O Hf Hf Hf O O Hf O Hf O O O O Hf Hf O O O Hf O O O Hf O O Hf O O O Hf O O O O O O Hf O Hf O O O Hf O O Hf O O Hf O O O Sc O Sc O Sc O Sc O", "tags": "1110100110100011111010010000001110010101011001001011010100111100100011102221121221221211112211121112121211212121221211222122212121112122121212211111111111", "positions_angstrom": [[2.609, 5.849, 9.737], [2.235, 10.38, 9.988], [4.682, 0.028, 9.59], [3.048, 6.274, 8.277], [5.656, 5.541, 9.435], [3.704, 4.766, 5.812], [3.866, 1.414, 7.322], [3.647, 10.465, 10.854], [0.566, 8.614, 11.629], [5.513, 8.206, 5.197], [6.948, 6.171, 11.553], [8.765, 9.824, 6.13], [5.03, 0.634, 8.139], [2.208, 0.648, 5.374], [1.728, 9.251, 12.512], [8.081, 2.154, 12.483], [5.602, 7.036, 8.791], [8.67, 8.043, 10.916], [8.364, 1.591, 9.72], [8.962, 6.721, 6.321], [7.083, 9.377, 16.09], [8.94, 5.704, 7.601], [10.147, 10.12, 5.286], [2.499, 4.8, 10.923], [7.987, 1.631, 8.117], [7.657, 6.452, 5.351], [0.04, 3.918, 8.758], [5.44, 9.821, 7.248], [5.764, 9.775, 5.641], [8.961, 4.293, 8.398], [4.263, 1.101, 11.828], [7.109, 7.753, 11.138], [0.811, 1.537, 8.725], [3.611, 1.467, 5.722], [2.461, 5.691, 5.209], [6.619, 9.138, 13.679], [8.666, 0.412, 7.32], [8.953, 1.561, 11.238], [1.766, 6.825, 7.456], [1.036, 10.446, 8.879], [6.324, 6.992, 7.395], [8.121, 4.552, 9.748], [3.998, 4.344, 13.272], [6.371, 1.542, 8.19], [6.106, 6.777, 5.789], [9.164, 0.008, 11.67], [8.414, 3.063, 7.468], [5.112, 5.533, 5.386], [3.295, 9.095, 11.883], [1.471, 6.856, 5.847], [6.366, 8.054, 9.744], [10.234, 9.682, 9.453], [4.819, 0.511, 5.046], [3.936, 4.577, 11.665], [8.879, 8.308, 6.726], [6.214, 3.524, 11.138], [3.632, 4.993, 7.433], [3.628, 3.132, 5.4], [1.463, 5.451, 11.97], [10.378, 2.355, 11.087], [9.762, 9.209, 10.91], [6.361, 8.841, 12.096], [1.202, 9.896, 5.792], [1.726, 8.403, 5.312], [6.71, 4.89, 10.501], [1.096, 9.805, 7.396], [4.09, 7.516, 8.476], [7.354, 10.024, 5.313], [7.963, 4.598, 14.915], [2.083, 3.346, 10.321], [0.691, 2.796, 9.722], [10.402, 6.494, 5.579], [4.184, 9.396, 21.231], [9.441, 9.391, 21.243], [5.331, 0.643, 21.665], [2.828, 9.266, 17.531], [1.934, 4.172, 18.02], [0.404, 2.391, 19.847], [1.644, 0.294, 12.825], [5.656, 5.894, 19.846], [5.327, 4.145, 21.66], [5.366, 8.458, 14.487], [4.18, 5.892, 21.23], [8.187, 2.391, 19.66], [5.993, 0.653, 16.035], [1.522, 0.643, 20.129], [7.315, 2.226, 15.742], [0.826, 7.661, 15.745], [4.526, 9.943, 16.733], [8.308, 6.589, 15.077], [0.407, 9.392, 19.848], [8.182, 5.894, 19.66], [2.038, 0.766, 17.972], [0.052, 3.606, 13.762], [5.304, 3.57, 13.859], [1.516, 7.641, 20.125], [6.107, 4.126, 16.026], [3.088, 2.655, 17.399], [6.925, 7.847, 18.066], [2.89, 0.647, 21.604], [0.459, 1.019, 16.436], [0.084, 7.637, 21.658], [2.907, 5.963, 17.478], [5.326, 7.643, 21.662], [2.636, 3.552, 13.643], [6.935, 0.656, 17.931], [8.145, 0.643, 21.622], [5.506, 7.956, 16.624], [4.181, 2.392, 21.233], [1.24, 9.601, 16.189], [2.93, 5.889, 19.642], [9.458, 0.414, 17.642], [1.518, 4.141, 20.126], [2.935, 9.403, 19.643], [4.864, 2.25, 16.513], [5.662, 9.396, 19.852], [8.264, 2.29, 17.62], [4.24, 4.623, 16.831], [2.887, 4.144, 21.599], [9.438, 2.388, 21.243], [0.402, 5.89, 19.843], [9.83, 2.792, 16.59], [8.141, 7.643, 21.616], [6.772, 4.143, 20.142], [0.084, 4.14, 21.661], [3.24, 7.74, 15.88], [2.934, 2.39, 19.642], [2.042, 2.132, 15.771], [2.888, 7.645, 21.594], [6.994, 3.9, 17.812], [8.348, 9.204, 17.59], [9.368, 7.75, 16.502], [9.436, 5.889, 21.242], [6.398, 0.253, 13.962], [8.14, 4.142, 21.616], [8.19, 9.4, 19.66], [1.188, 5.151, 13.887], [0.088, 0.64, 21.663], [1.522, 7.608, 17.888], [6.776, 0.644, 20.146], [4.183, 7.577, 18.069], [5.661, 2.393, 19.852], [6.771, 7.644, 20.143], [1.607, 5.789, 15.843], [3.663, 5.79, 13.912], [10.213, 1.124, 14.606], [3.672, 7.718, 13.903], [6.34, 6.253, 15.88], [8.906, 2.766, 14.461], [10.193, 6.507, 14.351], [1.361, 1.982, 13.721], [1.734, 8.257, 13.824], [5.928, 2.108, 12.403], [7.885, 8.144, 13.943]]}, "run_times": ["melt and quench of 2 cells with the learned potential PET-MAD, 64 runs (154 atoms): 1,883 to 4,346 s each on 4 vCPUs (AMD EPYC, Intel Xeon).", "r²SCAN relaxation, 128 runs (154 atoms): 101 to 874 s each on 16 vCPUs (AMD EPYC, Intel Xeon).", "HSE06 single point, 4 runs (154 atoms): 328 to 434 s each on 16 vCPUs (AMD EPYC)."]}